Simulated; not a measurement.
{"property": "hyperfine couplings of a paramagnetic defect, as ESR and ENDOR would see them", "host": "4H-SiC", "formula": "SiC", "defect": "Al on a site of Si next to C on a site of Si", "symbol": "Al_Si–C_Si", "charge": 0, "spin_S": "1/2", "lies_on": "the quasi-cubic site of Si and the quasi-cubic site of Si", "method": "Every coupling is calculated by DFT, and not measured, in the plane-wave PAW program VASP 6.6.1 (a patched build), with the tensors as in Szász, Hornos, Marsman and Gali (Phys. Rev. B 88, 075202). Each is under its method's name: the screened hybrid HSE06; DD-PBE0, an unscreened hybrid with a share of 1/ε∞ = 0.151 of exact exchange (with ε∞ from r²SCAN in our DFT code); the meta-GGA r²SCAN; or the GGA PBEsol. With less exact exchange a trapped carrier tends to spread further. The cell has 160 sites, on r²SCAN's lattice from our DFT code, with the Γ point alone, a cutoff of 400 eV and the PAW files Al_GW, C and Si_GW. The starting structure and the spin came from an earlier search over sites, shapes and spins, in r²SCAN and HSE06 in our DFT code. HSE06 relaxed it at that spin, aiming at forces under 0.05 eV/Å. Each method was then made self-consistent at that one structure and spin, from HSE06's orbitals. To show the one k-point's error, which is probably smaller in the hybrids, PBEsol was also run on a 2×2×2 Monkhorst–Pack mesh. The contact term includes VASP's perturbative term for the core's polarisation at C, which VASP finds with a GGA's potential in every method. It leaves out the frozen core's polarisation at Al and Si. The calculation is scalar-relativistic, with no spin–orbit coupling, and so has no g shift and no orbital term. It has no vibrations either. Nuclear spins, moments and abundances are from EasySpin's table, after Stone (IAEA INDC(NDS)-0658 and 0650).", "lab_check": "For nuclei other than transition-metal guests' own, the method passed its check against 73 measured couplings of 45 centres: HSE06's median error in a coupling's size was 7%, with 65 within 30%. DD-PBE0's was 7%, r²SCAN's 10% and PBEsol's 19%. HSE06's median error in 16 measured quadrupole couplings' sizes was 8%, and 58 of 71 centres had the point group of their source's model. Signs weren't checked, and many of the measured values were read from abstracts or from others' tables. Another 8 measured centres have no finished calculation.", "known_error": "In tests in HSE06 on a few centres, the largest coupling of the atom with the most spin changed by up to 7% in a cell twice as large (5 centres, in SiC, AlN, Si₃N₄ and HfO₂), by up to 3% with a higher cutoff and finer grids (9 centres), and by under 1% when relaxed further (10). In the first two of those tests, weaker couplings changed by up to 11% and 6%. All of those were at the Γ point. For five more centres in smaller cells of InGaZnO₄, In₂O₃ and ZnO, three of them at a mean-value point, the higher cutoff and finer grids changed none by over 4%. In narrower gaps the spin reaches further, and the errors are larger: for Se⁺ in Si, in PBEsol, 512 sites on a mesh changed the nearest Si's coupling by about 20%, and a weaker one by over a factor of two. Each PAW file was tested on a few small radicals or free ions, against all-electron X2C in PySCF in the same functional, with the coupling's operator by our own code. Each isotope below has VASP's error in a for the worst test with s-like spin, and for the worst with pure p or d spin, whose a comes from polarisation alone, where there was such a test. Those errors are percentages of the all-electron HSE06 value, and a positive one lies on the side away from zero. With p or d spin, much of r²SCAN's and PBEsol's difference from HSE06 in a is this error in the core's treatment, so b and the atoms' spins compare the functionals more fairly. The field gradients weren't tested in that way. Quadrupole couplings of B, Zn, Ga, Ge and In may be somewhat off. Searching 61 defects again, with three times the random moves, found a lower state at 7 of their 183 stable charges (4%).", "definitions": "Couplings are for H = S·A·I, with the state's whole spin S, and include the sign of the isotope's magnetic moment. The isotropic part a is the contact term. The axial part b is half of the dipolar principal value of largest size, so an axial tensor has a + 2b along its axis and a − b across it. At g = 2, 28.0 MHz splits a line by 1 mT. Vzz is the electric field gradient's principal value of largest size, and η is |Vxx − Vyy|/|Vzz|. In the methods other than HSE06, b and Vzz are from the principal values whose axes lie nearest to HSE06's. An atom's spin is the net spin, in electrons, of all the space that is nearer to it than to any other atom, so a vacancy's is shared among its neighbours. The parts by angular momentum are those within its PAW sphere, which misses much of a diffuse orbital and can take in some of a neighbour's. Places are in Å from the defect's middle. They and the axes are in the Cartesian frame of the primitive cell below. A small v is a vacancy.", "notes": ["The quadrupole coupling of Al may be somewhat too small, through its PAW file."], "structure_in_HSE06": {"in_words": "One C lies on a 4-fold site of Si, with 4 C at 1.59 to 1.68 Å. One Al lies on a 4-fold site of Si, with 4 C at 1.95 to 2.16 Å. Those two atoms are 3.12 Å apart.", "atoms_as_element_x_y_z_spin": ["C -1.56 0.01 0.00 0.00", "Al 1.56 -0.01 0.00 0.05", "C -0.34 0.83 -0.60 0.41", "C -1.55 -1.56 -0.57 0.02", "C -1.55 0.01 1.67 0.01", "C -2.93 0.80 -0.57 0.05", "C 1.52 0.02 1.96 0.03", "C 3.13 0.95 -0.67 0.01", "C 1.52 -1.85 -0.67 0.09"]}, "spin_on_all_atoms_by_element": {"HSE06": {"Al": 0.05, "C": 0.92, "Si": 0.03}, "DD-PBE0": {"Al": 0.04, "C": 0.92, "Si": 0.04}, "r²SCAN": {"Al": 0.04, "C": 0.94, "Si": 0.03}, "PBEsol": {"Al": 0.03, "C": 0.9, "Si": 0.07}, "PBEsol on the mesh": {"Al": 0.04, "C": 0.88, "Si": 0.08}}, "isotopes": {"²⁷Al": {"I": "5/2", "γ/2π_MHz/T": 11.103, "Q_barn": 0.1466, "natural_abundance_percent": 100.0, "tests_on_radicals": {"with s-like spin": {"all_electron_a_in_HSE06_MHz": 640, "VASP's_error_percent": {"HSE06": -1, "r²SCAN": -5, "PBEsol": 0}}, "with pure p spin": {"all_electron_a_in_HSE06_MHz": -118, "VASP's_error_percent": {"HSE06": 4, "r²SCAN": 11, "PBEsol": -4}}, "VASP's_error_in_b_in_HSE06_percent": 0}}, "¹³C": {"I": "1/2", "γ/2π_MHz/T": 10.708, "natural_abundance_percent": 1.07, "tests_on_radicals": {"with s-like spin": {"all_electron_a_in_HSE06_MHz": 288, "VASP's_error_percent": {"HSE06": 1, "r²SCAN": 9, "PBEsol": 5}}, "with pure p spin": {"all_electron_a_in_HSE06_MHz": 83.2, "VASP's_error_percent": {"HSE06": 5, "r²SCAN": 40, "PBEsol": 19}}, "VASP's_error_in_b_in_HSE06_percent": 3}}, "²⁹Si": {"I": "1/2", "γ/2π_MHz/T": -8.465, "natural_abundance_percent": 4.6832, "tests_on_radicals": {"with s-like spin": {"all_electron_a_in_HSE06_MHz": -416, "VASP's_error_percent": {"HSE06": 1, "r²SCAN": -5, "PBEsol": 2}}, "with pure p spin": {"all_electron_a_in_HSE06_MHz": -145, "VASP's_error_percent": {"HSE06": 3, "r²SCAN": -15, "PBEsol": 8}}, "VASP's_error_in_b_in_HSE06_percent": -1}}}, "about_the_shells": "No symmetry was imposed on the runs. The approximate point group has those of the crystal's operations that keep the nearby atoms within 0.07 Å (0.2 Å in a flexible network, if its bonds match), and the main spins and their couplings within 15%, in HSE06 or on a mesh if one was run. Spins and tensors are averaged over it, since the supercell and its k-point often have less symmetry than the defect. Where they split like nuclei by more than that, the group found is too low. A shell is the nuclei of one element that lie about as far from the defect's middle and whose principal values match within about 5% of the largest, by symmetry or by chance. Its values are their mean, and its place, neighbours and axis are those of one of them. Only the defect's own atoms, those with the most spin and the most strongly coupled are given, and none that lies nearly as close to the defect's image in the next cell. The values are for one frozen structure, whose spin can be gathered on fewer atoms than ESR finds. A real centre that hops or tunnels between like distortions shows their average, and one on another of the host's sites may differ.", "approximate_point_group": "C1", "shells": [{"nucleus": "²⁷Al", "count": 1, "role": "the defect's own", "place_Å": "1.56 -0.01 0.00", "from_the_nearest_atom_with_the_most_spin_Å": 2.16, "neighbours": "4 C at 1.95 to 2.16 Å", "spin_on_each_atom": {"HSE06": 0.048, "DD-PBE0": 0.043, "r²SCAN": 0.036, "PBEsol": 0.032, "PBEsol on the mesh": 0.038}, "spin_in_its_sphere_in_HSE06": {"s": -0.004, "p": 0.025, "d": 0.012}, "isotropic_a_MHz": {"HSE06": -46.8, "DD-PBE0": -36.5, "r²SCAN": -27.8, "PBEsol": -13.2, "PBEsol on the mesh": -12.1}, "axial_b_MHz": {"HSE06": 12.1, "DD-PBE0": 10.4, "r²SCAN": 8.69, "PBEsol": 7.0, "PBEsol on the mesh": 7.94}, "principal_values_in_HSE06_MHz": [-59.3, -58.3, -22.6], "axis_of_b_in_HSE06": "0.75 -0.62 0.23", "quadrupole_coupling_eQVzz/h_MHz": {"HSE06": 14.8, "DD-PBE0": 13.4, "r²SCAN": 12.1, "PBEsol": 10.6, "PBEsol on the mesh": 11.5}, "η_in_HSE06": 0.07}, {"nucleus": "¹³C", "count": 1, "role": "the defect's own", "place_Å": "-1.56 0.01 0.00", "from_the_nearest_atom_with_the_most_spin_Å": 1.59, "neighbours": "4 C at 1.59 to 1.68 Å", "spin_on_each_atom": {"HSE06": -0.003, "DD-PBE0": 0.0, "r²SCAN": -0.004, "PBEsol": 0.004, "PBEsol on the mesh": 0.005}, "spin_in_its_sphere_in_HSE06": {"s": -0.003, "p": -0.006}, "isotropic_a_MHz": {"HSE06": -18.0, "DD-PBE0": -14.7, "r²SCAN": -14.5, "PBEsol": -9.09, "PBEsol on the mesh": -9.26}, "core's_part_of_a_in_HSE06_MHz": 0.89, "axial_b_MHz": {"HSE06": 1.13, "DD-PBE0": 1.17, "r²SCAN": 1.07, "PBEsol": 1.07, "PBEsol on the mesh": 1.18}, "principal_values_in_HSE06_MHz": [-19.6, -18.7, -15.7], "axis_of_b_in_HSE06": "0.88 -0.46 0.12"}, {"nucleus": "¹³C", "count": 1, "role": "the one with the most spin in HSE06", "place_Å": "-0.34 0.83 -0.60", "neighbours": "1 C at 1.59 Å, 2 Si at 1.94 Å and 1 Al at 2.16 Å", "spin_on_each_atom": {"HSE06": 0.414, "DD-PBE0": 0.354, "r²SCAN": 0.321, "PBEsol": 0.238, "PBEsol on the mesh": 0.263}, "spin_in_its_sphere_in_HSE06": {"s": 0.014, "p": 0.226}, "isotropic_a_MHz": {"HSE06": 44.2, "DD-PBE0": 34.1, "r²SCAN": 53.7, "PBEsol": 20.2, "PBEsol on the mesh": 21.6}, "core's_part_of_a_in_HSE06_MHz": -46.9, "axial_b_MHz": {"HSE06": 40.2, "DD-PBE0": 34.7, "r²SCAN": 31.9, "PBEsol": 22.9, "PBEsol on the mesh": 24.9}, "principal_values_in_HSE06_MHz": [125, 4.44, 3.45], "axis_of_b_in_HSE06": "0.71 -0.63 0.30"}, {"nucleus": "¹³C", "count": 1, "place_Å": "-2.93 0.80 -0.57", "from_the_nearest_atom_with_the_most_spin_Å": 2.6, "neighbours": "1 C at 1.68 Å and 3 Si at 1.93 to 1.94 Å", "spin_on_each_atom": {"HSE06": 0.055, "DD-PBE0": 0.052, "r²SCAN": 0.052, "PBEsol": 0.042, "PBEsol on the mesh": 0.046}, "spin_in_its_sphere_in_HSE06": {"s": 0.004, "p": 0.033}, "isotropic_a_MHz": {"HSE06": 24.1, "DD-PBE0": 21.2, "r²SCAN": 25.6, "PBEsol": 16.6, "PBEsol on the mesh": 19.5}, "core's_part_of_a_in_HSE06_MHz": -6.39, "axial_b_MHz": {"HSE06": 6.16, "DD-PBE0": 5.83, "r²SCAN": 5.81, "PBEsol": 4.65, "PBEsol on the mesh": 4.78}, "principal_values_in_HSE06_MHz": [36.5, 18.1, 17.9], "axis_of_b_in_HSE06": "0.94 -0.32 0.07"}, {"nucleus": "²⁹Si", "count": 1, "place_Å": "-0.03 2.65 0.03", "from_the_nearest_atom_with_the_most_spin_Å": 1.94, "neighbours": "4 C at 1.87 to 1.94 Å", "spin_on_each_atom": {"HSE06": 0.006, "DD-PBE0": 0.007, "r²SCAN": 0.004, "PBEsol": 0.009, "PBEsol on the mesh": 0.009}, "spin_in_its_sphere_in_HSE06": {"s": -0.003, "d": 0.009}, "isotropic_a_MHz": {"HSE06": 29.9, "DD-PBE0": 24.9, "r²SCAN": 24.6, "PBEsol": 13.8, "PBEsol on the mesh": 12.0}, "axial_b_MHz": {"HSE06": -2.46, "DD-PBE0": -2.2, "r²SCAN": -1.88, "PBEsol": -1.52, "PBEsol on the mesh": -1.25}, "principal_values_in_HSE06_MHz": [33.4, 31.4, 25.0], "axis_of_b_in_HSE06": "-0.27 0.95 0.14"}, {"nucleus": "¹³C", "count": 1, "place_Å": "1.52 -1.85 -0.67", "from_the_nearest_atom_with_the_most_spin_Å": 3.26, "neighbours": "3 Si at 1.85 to 1.87 Å and 1 Al at 1.96 Å", "spin_on_each_atom": {"HSE06": 0.091, "DD-PBE0": 0.09, "r²SCAN": 0.083, "PBEsol": 0.073, "PBEsol on the mesh": 0.064}, "spin_in_its_sphere_in_HSE06": {"s": 0.003, "p": 0.055}, "isotropic_a_MHz": {"HSE06": 9.55, "r²SCAN": 13.4, "PBEsol": 5.17, "PBEsol on the mesh": 5.44}, "core's_part_of_a_in_HSE06_MHz": -11.4, "axial_b_MHz": {"HSE06": 10.0, "DD-PBE0": 9.75, "r²SCAN": 9.13, "PBEsol": 7.75, "PBEsol on the mesh": 6.49}, "principal_values_in_HSE06_MHz": [29.6, -0.52, -0.41], "axis_of_b_in_HSE06": "-0.44 0.90 0.04"}, {"nucleus": "¹³C", "count": 1, "place_Å": "-1.55 3.57 -0.63", "from_the_nearest_atom_with_the_most_spin_Å": 2.99, "neighbours": "4 Si at 1.88 to 1.90 Å", "spin_on_each_atom": {"HSE06": 0.081, "DD-PBE0": 0.078, "r²SCAN": 0.074, "PBEsol": 0.064, "PBEsol on the mesh": 0.056}, "spin_in_its_sphere_in_HSE06": {"s": 0.003, "p": 0.05}, "isotropic_a_MHz": {"HSE06": 9.51, "r²SCAN": 13.7, "PBEsol": 5.47, "PBEsol on the mesh": 7.63}, "core's_part_of_a_in_HSE06_MHz": -10.4, "axial_b_MHz": {"HSE06": 9.16, "DD-PBE0": 8.82, "r²SCAN": 8.45, "PBEsol": 7.08, "PBEsol on the mesh": 5.69}, "principal_values_in_HSE06_MHz": [27.8, 0.39, 0.31], "axis_of_b_in_HSE06": "-0.63 0.77 -0.07"}, {"nucleus": "²⁹Si", "count": 1, "place_Å": "-0.06 0.86 -2.52", "from_the_nearest_atom_with_the_most_spin_Å": 1.94, "neighbours": "4 C at 1.86 to 1.94 Å", "spin_on_each_atom": {"HSE06": 0.002, "DD-PBE0": 0.003, "r²SCAN": 0.001, "PBEsol": 0.005, "PBEsol on the mesh": 0.006}, "spin_in_its_sphere_in_HSE06": {"s": -0.003, "p": -0.005, "d": 0.008}, "isotropic_a_MHz": {"HSE06": 23.3, "DD-PBE0": 19.5, "r²SCAN": 20.2, "PBEsol": 11.5, "PBEsol on the mesh": 11.9}, "axial_b_MHz": {"HSE06": -0.46, "DD-PBE0": -0.41, "r²SCAN": -0.36, "PBEsol": -0.23, "PBEsol on the mesh": -0.48}, "principal_values_in_HSE06_MHz": [24.1, 23.5, 22.4], "axis_of_b_in_HSE06": "0.10 -0.18 0.98"}], "agreement_between_methods": {"about": "Each is against HSE06. The overlap is 1 − Σ|s − s′|/Σ(|s| + |s′|) over all atoms, and is 1 where their spins are the same. The counts and the mean are over the shells above that have a principal value of 5 MHz or more in HSE06, and the mean is of the changes' sizes, in the principal value whose axis lies nearest to that of HSE06's largest.", "DD-PBE0": {"overlap_of_the_atoms'_spins": 0.93, "shells_with_the_same_sign_of_a": "8 of 8", "same_strongest_shell": true, "mean_change_in_the_largest_principal_value_percent": 14}, "r²SCAN": {"overlap_of_the_atoms'_spins": 0.87, "shells_with_the_same_sign_of_a": "8 of 8", "same_strongest_shell": true, "mean_change_in_the_largest_principal_value_percent": 14}, "PBEsol": {"overlap_of_the_atoms'_spins": 0.76, "shells_with_the_same_sign_of_a": "8 of 8", "same_strongest_shell": true, "mean_change_in_the_largest_principal_value_percent": 44}}, "host_crystal": {"space_group": "P6_3mc", "primitive_cell_Å": ["3.0779 0.0000 0.0000", "-1.5390 2.6655 0.0000", "0.0000 0.0000 10.0772"], "supercell_matrix": [[0, 4, 0], [2, -1, -1], [-5, -2, 0]], "nearest_image_Å": 12.3}, "run_times": ["a rough start in PBEsol or PBEsol+U, an HSE06 relaxation, and the couplings in HSE06 and then in the three other methods, and in PBEsol on a mesh, in VASP (160 atoms): 3,793 s on 16 vCPUs (Intel Xeon)."]}